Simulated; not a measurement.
{"formula": "Cs2SrPu2O7", "space_group": "Aem2", "property": "orbital make-up of the electronic states", "method": {"name": "r²SCAN+U (U = 1 eV on Pu), with Löwdin's projections of the states", "program": "dft", "known_error": "We haven't tested it with a U on an f shell, and without a U another choice of orbitals often changes a share by 10 to 60% of itself, and typically moves a centre by 0.1 eV, or by 0.3 for an early metal's d and 0.7 for a metal's p."}, "notes": ["The DFT code projects the states on free atoms' orbitals, made orthogonal by Löwdin's method, and our own script averages over energy, so counts and shares are approximate.", "A shell's centre is the mean energy of the middle 80% of its filled states, over all its element's atoms, and its marks are the means around their 10% and 90% points. Its count includes its share of the bonds, so a formally empty shell has one too.", "What a shell has below the lowest energy that is counted, as in the 2s bands of N, O and F, is left out, so its count can be short.", "Energies are from the valence-band top, and states are counted down to −12 eV, or −17 for Cs 5p. A shell may have gaps between its marks, so its centre is a mean and needn't be a level. Weight in a distant band can pull a mark far out, and the centre too.", "The U lowers the filled states of the shell that it acts on and raises the empty ones, so these figures depend on its size.", "In reality the 5f states of Pu are much changed by spin–orbit coupling and by correlation, which are left out, so their figures are only a rough guide.", "The shares of the highest filled and the lowest empty state are means over any states that are degenerate with them. Those within 0.3 eV can differ, since a flatter band nearby can outweigh that state.", "The rest of the states lies in shells that aren't named, such as most elements' outer s, or in no orbital, as between the atoms. Most metals' empty p shells aren't projected on, so their neighbours' counts and shares take in part of that weight.", "The empty d shell of Sr is projected on for the shares, and not for the counts.", "The empty d shell of Cs isn't projected on, so the other atoms' shares take in part of that weight.", "The d shells of Sr and Pu are wide enough to take in part of the neighbours' states, so their weight in the filled states can be too high.", "These states are calculated without spin–orbit coupling, which would split Cs 5p.", "The remaining notes are on the crystal's structure and ground state.", "With spin–orbit coupling a gap in r²SCAN+U is usually too narrow, so it needn't be nearer the real one than the gap without.", "r²SCAN+U can choose the wrong magnetic order, or give one to a crystal that really has none."], "caution": "The crystal's structure or ground state is in some doubt; see the notes after the results.", "structure": {"cell": {"a": 6.07, "b": 23.788, "c": 6.104}, "sites": [["Cs", "8d", 0.2426, 0.0571, 0], ["Sr", "4c", 0.2546, 0.25, 0.0314], ["Pu", "8d", 0.2477, 0.1614, 0.5021], ["O", "4c", 0.1853, 0.25, 0.4852], ["O", "8d", 0.041, 0.1604, 0.2087], ["O", "8d", 0.2752, 0.0787, 0.5047], ["O", "8d", 0.4726, 0.1792, 0.7797]], "relaxed_in": "r²SCAN+U (U = 1 eV on Pu)", "starting_structure": "a calculated one from the Alexandria database"}, "values": {"filled_shells": {"Cs 5p": {"electrons_per_atom": 5.9, "centre_eV": -7.57, "lower_mark_eV": -8.1, "upper_mark_eV": -6.7}, "Pu 6d": {"electrons_per_atom": 1.6, "centre_eV": -3.2, "lower_mark_eV": -5.0, "upper_mark_eV": -1.9}, "Pu 5f": {"electrons_per_atom": 4.7, "centre_eV": -1.7, "lower_mark_eV": -3.0, "upper_mark_eV": -0.2}, "O 2p": {"electrons_per_atom": 4.8, "centre_eV": -2.23, "lower_mark_eV": -3.8, "upper_mark_eV": -0.8}}, "shares_within_0.3_eV_of_the_valence_band_top_percent": {"Pu 5f": 49, "O 2p": 46, "Sr 4d": 1, "Pu 6d": 1, "the rest": 3}, "shares_within_0.3_eV_of_the_conduction_band_bottom_percent": {"Pu 5f": 88, "O 2p": 8, "Pu 6d": 1, "the rest": 3}, "shares_of_the_highest_filled_state_percent": {"O 2p": 48, "Pu 5f": 47, "Sr 4d": 1, "Pu 6d": 1, "the rest": 3}, "shares_of_the_lowest_empty_state_percent": {"Pu 5f": 83, "O 2p": 12, "the rest": 4}}, "ground_state": {"method": "r²SCAN+U", "program": "dft", "energy_above_hull_meV_per_atom": 21, "magnetic_order": "antiferromagnetic"}, "notes_on_the_results": {"notes": ["The highest energy at which Cs 5p holds most of the states is −7.15 eV, and the next band begins 2.90 eV above that.", "The remaining notes are on the crystal's structure and ground state.", "The crystal's relaxation began in space group I4/mmm with 12 atoms in the primitive cell, and didn't keep that symmetry.", "The ground state's moments on plutonium are the spins alone, without the orbital moments that spin–orbit coupling brings. The real moments on plutonium, and their order, may be quite different, or they may vanish.", "The electrons with a U may settle in several states, and this is the lowest that a search found in this cell. An order of f orbitals can distort a crystal far more here than it really does."]}, "run_times": {"this_property": ["r²SCAN+U single point with density of states, 2 runs (48 atoms, 5×5×5 k-mesh, 10×10×10 k-mesh for the density of states, spin-polarised): 2.0 to 2.2 h each on 16 vCPUs (Intel Xeon).", "Of these, the runs added for the analysis of the shells (methods run: r²SCAN+U) used 35 vCPU-hours.", "Of these, the runs added for the analysis of the band edges (methods run: r²SCAN+U) used 33 vCPU-hours.", "A calculation may also rest on runs that weren't added for it."]}}